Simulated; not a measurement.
{"formula": "Ga2S3", "space_group": "R-3m", "property": "one free layer's structure and bands, and the energy to peel it off the crystal", "method": {"name": "r²SCAN+rVV10, with HSE06 for the gap that is marked so", "program": "dft", "known_error": "In our tests its exfoliation energies lay within the wide scatter of measurements for three crystals and 35% under the one measurement for a fourth, the gaps of 11 monolayers were on average a fifth narrower than tunnelling spectra give on a substrate (which itself narrows them), and the ionisation energies of three dichalcogenides were within 0.15 eV of the usual values on a substrate, so that with the narrow gaps their affinities came out 0.4 to 0.6 eV too large, while wide-gap BN's ionisation energy was 1.5 eV too small. Those tests were all without HSE06."}, "notes": ["The layer's values leave out spin–orbit coupling.", "The shortest contact between the crystal's layers is S–S.", "The layer was relaxed with about 14 Å of vacuum between its images, keeping its symmetry, and wasn't tested for distortions or unstable vibrations. Its cell is converged to about 0.3% by its stress, with any steps made between relaxations in fixed cells.", "The space group and the ground state are the bulk crystal's, as are the sizes of the errors in the later notes, though their warnings about the method hold for the layer too."], "caution": "Some of these results are doubtful; see the notes after them.", "structure": {"free_layer": {"layer_group_in_its_standard_setting": "p-3m1", "cell": {"a": 3.527, "b": 3.527, "gamma": 120.0}, "columns": ["element", "x", "y", "height_Å"], "atoms": [["Ga", 0.6667, 0.3333, -1.695], ["Ga", 0.3333, 0.6667, 1.695], ["S", 0.3333, 0.6667, -2.829], ["S", 0.0, 0.0, 0.0], ["S", 0.6667, 0.3333, 2.829]], "relaxed_in": "r²SCAN+rVV10"}, "bulk_crystal": {"cell": {"a": 3.527, "c": 26.259}, "sites": [["Ga", "6c", 0, 0, 0.3979], ["S", "3a", 0, 0, 0], ["S", "6c", 0, 0, 0.2256]], "relaxed_in": "r²SCAN+rVV10", "starting_structure": "a calculated one from the Materials Cloud three-dimensional crystals database, as copied in the data set Massive Atomic Diversity"}}, "values": {"exfoliation_energy_meV_per_Å2": 17.9, "exfoliation_energy_meV_per_atom": 39, "layer_band_gap_eV": 0.86, "layer_gap_is_direct": false, "layer_least_direct_gap_eV": 1.2, "layer_valence_top_at": "a point 0.3 of the way from Γ to M", "layer_conduction_bottom_at": "M", "layer_band_gap_hse06_eV": 1.32, "layer_ionisation_energy_eV": 6.88, "layer_electron_affinity_eV": 6.03, "layer_magnetic_order": "none", "layer_thickness_between_outermost_nuclei_Å": 5.66, "layer_strain_when_freed_percent": 0.0, "layer_spacing_in_the_crystal_Å": 8.75, "shortest_contact_between_layers_Å": 3.7}, "ground_state": {"method": "r²SCAN+rVV10", "program": "dft", "energy_above_hull_meV_per_atom": 145, "magnetic_order": "none"}, "notes_on_the_results": {"notes": ["Where the edges lie is less sure than the gap, since other valleys may come close.", "In HSE06, by the DFT code, at the same positions and without spin–orbit coupling, the layer's gap is 1.32 eV, indirect by 0.36 eV. The crystal's gap in HSE06 is 1.01 eV.", "The remaining notes are on the crystal's structure and ground state.", "The crystal lies 145 meV per atom above another structure of this formula, a measured one (COD 8101056) in space group Cc.", "At its size, the gap in r²SCAN+rVV10 is typically 20 to 40% too narrow, by our tests, and can be under half the real one."]}, "run_times": {"this_property": ["r²SCAN+rVV10 single point, 6 runs (5 atoms): from 5 s (81 k-points, cell with vacuum) to 15 s (405 k-points) on 4 vCPUs, summing to 49 s.", "r²SCAN+rVV10 relaxation in a fixed cell, 2 runs (5 atoms, 81 k-points, cell with vacuum): 20 s (4 steps) and 21 s (2 steps) on 4 vCPUs (Intel Xeon).", "r²SCAN+rVV10 single point with band energies (5 atoms, 81 k-points, bands at 79 k-points, cell with vacuum): 2 s on one H100 GPU.", "r²SCAN+rVV10 single point with band energies (5 atoms, 81 k-points, bands at 24 k-points, cell with vacuum): 8 s on 4 vCPUs (AMD EPYC).", "HSE06 single point with band energies, 2 runs (5 atoms): 30 s (169 k-points, bands at 2 k-points) and 1.8 min (144 k-points, bands at 3 k-points) on 16 vCPUs (Intel Xeon).", "Together these used 43 vCPU-minutes and 2 s of an H100."]}}